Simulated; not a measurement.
{"formula": "Y2Ti3O9", "space_group": "Pnma", "property": "band gap", "method": {"name": "HSE06, without phonons or spin–orbit coupling, but for the values that name the coupling", "program": "dft", "known_error": "In our tests on 25 oxides of early transition metals to which it gave 2 to 4 eV, HSE06 missed the measured gap, mostly an edge of absorption, by 0.4 eV on average, and was usually too wide."}, "notes": ["HSE06's band edges were sought on its k-mesh, at points where the ground state's bands lie at or near their edges, and where its own levels pointed to a narrower gap. So a place that symmetry doesn't fix is usually taken from those bands, and is only rough.", "Coordinates of k are in the reciprocal axes of the conventional cell."], "values": {"band_gap_eV": 3.88, "gap_type": "indirect", "valence_top_at": "Γ", "conduction_bottom_at": "near k = (0, 0, 0.3)", "least_direct_gap_eV": 3.91, "least_direct_gap_at": "Γ", "band_gap_with_spin_orbit_eV": 3.88}, "structure": {"cell": {"a": 16.378, "b": 7.613, "c": 5.265}, "sites": [["Y", "4c", 0.0167, 0.25, 0.4902], ["Y", "4c", 0.1864, 0.25, 0.0166], ["Ti", "4a", 0, 0, 0], ["Ti", "8d", 0.1662, 0.5074, 0.5046], ["O", "4c", 0.1546, 0.25, 0.6036], ["O", "4c", 0.33, 0.25, 0.9377], ["O", "4c", 0.492, 0.25, 0.587], ["O", "8d", 0.062, 0.5307, 0.6861], ["O", "8d", 0.0958, 0.0664, 0.2081], ["O", "8d", 0.242, 0.534, 0.7724]], "relaxed_in": "r²SCAN", "starting_structure": "a calculated one from the Materials Project"}, "ground_state": {"method": "r²SCAN", "program": "dft", "energy_above_hull_meV_per_atom": 52, "band_gap_eV": 2.75, "magnetic_order": "none"}, "notes_on_the_results": {"notes": ["Spin–orbit coupling doesn't change the gap in r²SCAN on this structure, and so is taken not to change HSE06's."]}, "run_times": {"this_property": ["HSE06 single point with band energies (56 atoms, 18 k-points, bands at 7 k-points): 52 s on 32 vCPUs (AMD EPYC).", "r²SCAN+SOC single point with band energies (56 atoms, 18 k-points, with a search for the band edges over many further k-points): 89 s on 16 vCPUs (AMD EPYC).", "Together these used 51 vCPU-minutes.", "Of these, the runs added for a study of the band edges with spin–orbit coupling (methods run: r²SCAN+SOC) used 24 vCPU-minutes.", "A calculation may also rest on runs that weren't added for it."]}}